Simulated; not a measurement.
{"formula": "Ba2Pd2Zn", "space_group": "C2/c", "property": "electric field gradients and quadrupole couplings", "method": {"name": "r²SCAN", "program": "our DFT code", "known_error": "In our tests on 74 crystals, 83 quadrupole couplings of various elements lay typically 10% from the measured ones, and within 25% four times in five, though small ones can be far off."}, "notes": ["The gradients are for atoms at rest. Vzz is the tensor's principal value of largest size. A coupling is the size of eQVzz/h, for the isotope's tabulated quadrupole moment Q (Stone, IAEA, INDC(NDS)-0833, 2021).", "The gradient at Pd is what is left of large parts that cancel. In our repeats of gradients over 0.3 × 10²¹ V/m² that passed our other checks, our DFT code's and VASP's sizes differed by over a quarter at 3 of 36 sites of Pd and 12 of 55 of Pt."], "caution": "Some of these results are doubtful; see the notes after them.", "values": {"sites": {"Ba": {"Vzz_1e21_V_per_m2": 11.1, "asymmetry": 0.69, "isotope": "137Ba", "quadrupole_coupling_size_MHz": 63.1, "highest_NQR_line_MHz": 34.0}, "Pd": {"Vzz_1e21_V_per_m2": 11.4, "asymmetry": 0.85, "isotope": "105Pd", "quadrupole_coupling_size_MHz": 183, "highest_NQR_line_MHz": 49.5}, "Zn": {"Vzz_1e21_V_per_m2": -5.27, "asymmetry": 0.15, "Vzz_axis": "at 23° to its shortest bond (to Pd)", "isotope": "67Zn", "quadrupole_coupling_size_MHz": 15.5, "highest_NQR_line_MHz": 4.64}}}, "structure": {"cell": {"a": 10.393, "b": 6.242, "c": 8.379, "beta": 103.47}, "sites": [["Ba", "8f", 0.1509, 0.1348, 0.1497], ["Pd", "8f", 0.1233, 0.3736, 0.5054], ["Zn", "4e", 0, 0.6139, 0.25]], "relaxed_in": "r²SCAN", "starting_structure": "a calculated one from the Alexandria database"}, "ground_state": {"method": "r²SCAN", "program": "our DFT code", "energy_above_hull_meV_per_atom": 31, "magnetic_order": "none"}, "notes_on_the_results": {"notes": ["At Ba and Pd, a coarser mesh of k-points may change the gradient by up to a quarter, or by 0.04 × 10²¹ V/m² where it is small.", "Where the asymmetry is near 1, Vzz's sign and axis say little."]}, "run_times": {"this_property": ["Our DFT code, r²SCAN single point with electric field gradients, 2 runs (10 atoms): 54 s (726 k-points) and 79 s (1,568 k-points) on 16 vCPUs (Intel Xeon)."]}}